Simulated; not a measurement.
{"formula": "TlAgBiBr5", "space_group": "C2/c", "property": "relaxed structure and formation energy", "method": {"name": "r²SCAN+rVV10", "program": "dft"}, "notes": ["The values with spin–orbit coupling rest on a further run, with no atom moved. All the others leave it out. In our tests on four compounds of Pb, formation energies lay 0.12 eV per atom below measured enthalpies on average without the coupling, and 0.03 below with it.", "The hull is built from a list of measured and predicted phases of these elements, in the same method. Most of those were relaxed by a learned potential and then loosely by DFT, which in a few left the potential's cell as it was.", "In our tests the cohesive energies of 22 transition metals missed by 0.4 eV per atom on average, and a compound carries its elements' errors in proportion.", "Without spin–orbit coupling, which lowers free atoms of Tl, Pb, Bi and Po, the cohesive energy is too high.", "A label such as Br1 counts that element's sites, in the structure's order.", "Our list of phases has no other structure of this formula, so none was compared.", "r²SCAN+rVV10 puts Cu's and Ag's filled d levels too high, so such a compound's gap is typically 1 to 2 eV too narrow, and can close.", "With spin–orbit coupling a gap in r²SCAN+rVV10 is usually too narrow, so it needn't be nearer the real one than the gap without."], "caution": "Some of these results are doubtful; see the notes after them.", "structure": {"cell": {"a": 8.87, "b": 12.296, "c": 10.136, "beta": 106.61}, "sites": [["Tl", "4e", 0, 0.3845, 0.25], ["Ag", "4e", 0, 0.6591, 0.25], ["Bi", "4a", 0, 0, 0], ["Br", "4e", 0, 0.1095, 0.25], ["Br", "8f", 0.1406, 0.1971, 0.6219], ["Br", "8f", 0.1883, 0.4217, 0.9837]], "relaxed_in": "r²SCAN+rVV10", "before_relaxation": {"source": "a calculated one from the Alexandria database", "space_group": "C2/c", "cell": {"a": 9.276, "b": 13.165, "c": 10.717, "beta": 111.97}, "sites": [["Tl", "4e", 0, 0.361, 0.25], ["Ag", "4e", 0, 0.6906, 0.25], ["Bi", "4a", 0, 0, 0], ["Br", "4e", 0, 0.0871, 0.25], ["Br", "8f", 0.1192, 0.1985, 0.6017], ["Br", "8f", 0.1817, 0.4393, 0.9448]]}}, "values": {"formation_energy_eV_per_atom": -0.722, "energy_above_hull_meV_per_atom": 52, "cohesive_energy_eV_per_atom": 2.66, "band_gap_eV": 2.53, "gap_is_direct": false, "least_direct_gap_eV": 2.54, "density_g_per_cm3": 5.77, "volume_Å3_per_atom": 33.1, "magnetic_order": "none", "formation_energy_with_spin_orbit_eV_per_atom": -0.653, "band_gap_with_spin_orbit_eV": 1.83, "least_direct_gap_with_spin_orbit_eV": 1.84, "dimensions_of_bonding": 3, "is_polar": false, "nearest_neighbours_Å": {"Ag–Br": 2.67, "Bi–Br": 2.84, "Tl–Br": 3.24}, "neighbours": {"Tl": "7 Br at 3.24 to 3.59 Å and 1 Ag at 3.38 Å [2 more Br at 4.29 Å]", "Ag": "4 Br (2 at 2.67 and 2 at 2.70 Å) and 1 Tl at 3.38 Å [AgBr₄, with angles of 94, 98, 114 and 136°]", "Bi": "6 Br (2 at 2.84, 2 at 2.87 and 2 at 2.89 Å) [BiBr₆ octahedron, angles 83 to 97°]", "Br1": "2 Bi at 2.87 Å (124° apart) and 1 Tl at 3.38 Å", "Br2": "1 Ag at 2.70 Å, 1 Bi at 2.84 Å (Ag–Br–Bi 124°) and 1 Tl at 3.24 Å", "Br3": "1 Ag at 2.67 Å, 1 Bi at 2.89 Å (Ag–Br–Bi 121°) and 2 Tl at 3.44 and 3.59 Å"}, "lowest_mixture_of_other_formulas": [{"formula": "Tl2BiBr5", "space_group": "Pnma", "share_of_atoms": 0.5, "formation_energy_eV_per_atom": -0.925, "structure_is_by_analogy": true}, {"formula": "AgBr", "space_group": "Fm-3m", "share_of_atoms": 0.25, "formation_energy_eV_per_atom": -0.436, "structure_is_from": "the Materials Project"}, {"formula": "BiBr3", "space_group": "C2/m", "share_of_atoms": 0.25, "formation_energy_eV_per_atom": -0.814, "structure_is_from": "the Materials Project"}], "energy_above_that_mixture_meV_per_atom": 52}, "notes_on_the_results": {"notes": ["DFT reaches this structure both by itself and after a learned potential has taken the relaxation's first steps. No distortion of lower symmetry was looked for, except any that an order of spins or orbitals brings, so the crystal may be unstable against one.", "The crystal's relaxation moved far from the starting structure.", "Through its 7 Br, Tl shares edges with 2 Tl, 1 Ag and 2 Bi, and corners with 4 Ag and 4 Bi. Through its 4 Br, Ag shares an edge with 1 Tl, and corners with 4 Tl and 4 Bi. Through its 6 Br, Bi shares edges with 2 Tl, and corners with 4 Tl, 4 Ag and 2 Bi (Bi–Br–Bi 124°).", "The formation energy is relative to hcp Tl, fcc Ag, rhombohedral Bi and solid Br₂.", "No moments survive from a start with parallel spins.", "The band gap is indirect, from a point near k = (0.5, 0, 0) to the zone-boundary point k = (0.5, 0.5, 0). At their nearest, the two edges' k-points lie 0.26 Å⁻¹ apart. The least direct gap lies at a point near k = (0.53, 0, 0.01). Here k is in the reciprocal axes of the conventional cell."], "on_the_method": {"known_error": "On compounds with a large volume per atom in our tests, it missed measured formation enthalpies by 0.06 eV per atom and volumes by 1.7% on average. Its competing phases and elements may have used any of our builds. Put on one zero, their energies agreed within 0.13 meV per atom in nine of ten, but about one magnetic run in fifty ended in another state."}}, "run_times": {"relaxation_and_ground_state": ["The learned potential PET-MAD, first guess at the structure, which DFT may not use (16 atoms): 20 s on 4 vCPUs (AMD EPYC).", "r²SCAN+rVV10 single point, 2 runs (16 atoms, 18 k-points, spin-polarised): 9 to 11 s each on 16 vCPUs (Intel Xeon).", "r²SCAN+rVV10 single point (16 atoms, 12 k-points): 19 s on 4 vCPUs (Intel Xeon).", "r²SCAN+rVV10 relaxation, 4 runs (16 atoms): from 6 s (12 k-points, 2 steps) to 25 s (18 k-points, 7 steps) on 16 vCPUs, summing to 49 s.", "r²SCAN+rVV10 single point with band energies, 2 runs (16 atoms, 18 k-points): 13 s (bands at 39 k-points) and 20 s (bands at 56 k-points) on 16 vCPUs (Intel Xeon).", "r²SCAN+rVV10 single point with band energies (16 atoms, 18 k-points, bands at 10 k-points): 25 s on 4 vCPUs (Intel Xeon).", "r²SCAN+rVV10+SOC single point with band energies, 2 runs (16 atoms, 12 k-points): 18 s (with a search for the band edges over many further k-points) and 24 s (bands at 12 k-points) on 16 vCPUs (Intel Xeon).", "Together these used 43 vCPU-minutes."]}}